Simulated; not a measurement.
{"fragment": "Al(acac)Cl", "formula": "AlC5H7O2Cl", "abbreviations": {"acac": "acetylacetonate, C5H7O2"}, "face": "NiAl(110)", "about": "Part of a network of reactions for the thermal atomic layer deposition of NiAl on itself. The slab was cut from the crystal at rev-vdW-DF2's lattice (a = 2.881 Å), and is 6.2 Å thick, with its lowest 50% of atoms held and Al and Ni outermost. In rev-vdW-DF2 it had the lowest surface energy of 8 endings of 5 low-index faces that aren't polar, each in its smallest cell, at chemical potentials midway between those of the film's equilibria with its two neighbouring solids. In rev-vdW-DF2's tests of this slab with Cl, CO and an adatom, a finer k-mesh than the energies' moved an energy of adsorption by up to 0.02 eV (1.2%), a wider cell (where the site was the same) by 0.01 eV (1.1%), and more held layers by 0.04 eV (2.9%), where the percentages are of those energies' mean size.", "method": "Plane-wave PAW DFT. rev-vdW-DF2 made the structures and vibrations, from starts that learned potentials proposed, and r²SCAN+rVV10, optB88-vdW and RPBE are single points on those structures. optB88-vdW is close kin to rev-vdW-DF2, so their agreement shows little, and RPBE has no dispersion, so it binds large fragments too weakly. A star marks what is adsorbed. Each fragment is alone in its cell on a clean face, where a film that grows is crowded and rough. Energies are electronic, with no zero-point energy unless they say so. The slab is Al32Ni32, with its lowest 32 atoms held, in a cell of 0.94 nm² by 25 Å, with a dipole correction. Its k-mesh is 2×2 shifted for structures and 3×3 for energies, which are extrapolated from a Gaussian smearing of 0.2 eV. Each energy had a search for lower electronic states. rev-vdW-DF2's also tested for a magnet, and the other methods have spin only where it found one. Free molecules and solids were relaxed in rev-vdW-DF2 too, in cells and meshes of their own, and each method has one cutoff for them and the slab. Atoms count as bonded within 1.22 times the sum of their covalent radii plus 0.1 Å, and hollows of different stacking aren't told apart. Wavenumbers are with the slab held still, so by the reduced mass the stretch of a bond to one of its atoms is too low, by up to about half where that atom is much the lighter.", "search": "The learned potential PET-MAD relaxed 112 starts, which were made by docking it at random sites. It then tried 96 changes to the lowest. Another learned potential relaxed 144 more starts. DFT relaxed 5 of the proposed structures.", "known_errors": ["Against 9 binding energies of H, O and small molecules on Ru, Rh and Ir, derived from measurements, the mean absolute error was 0.33 eV (29% of the mean size) in rev-vdW-DF2, 0.49 (43%) in r²SCAN+rVV10, 0.33 (29%) in optB88-vdW and 0.29 (25%) in RPBE. In rev-vdW-DF2, all of them were too strong. RPBE's error is mostly that of NH₃ and two alkanes, which it binds too weakly or not at all. In rev-vdW-DF2, 7 differences between them of over 0.2 eV (0.61 on average) were 25% off, and 100% had the right sign. So rev-vdW-DF2 missed our pass mark (0.2 eV and 25%, with differences under 50% off and 85% right in sign). Trends between faces are barely tested. No measured case had a halogen, a precursor or a large ligand, or was on Mo or a compound.", "In all 26 whole reactions that were checked against tabulated enthalpies (of metal halides, carbonyls and RuO₄), all four methods put the way from the gaseous precursor to the film too far uphill, by a mean 1.6 to 1.9 eV a molecule (47% to 57% of the mean size). Their spread doesn't show this error, and how it's shared among the steps is unknown.", "A random 75 early fragments were searched again, about three times as hard and from another seed. In rev-vdW-DF2 that found a state over 0.1 eV lower (3% of a mean formation energy) in 6 of them, by at most 0.8 eV. The larger ones among them had had about 50 to 65 starts on PET-MAD, where later ones have 112."], "first_starts_that_became_something_else_on_PET-MAD": {"Al(CH3C(O)CC(CH3)O)Cl* + H*": 2, "Al(cyclo[C(CH3)(O)C(CH3)(O)CH])Cl*": 1}, "formation_energy_eV": {"reaction": "Al(solid) + 5 CH4(g) + 2 H2O(g) + HCl(g) → Al(acac)Cl* + 9 H2(g)", "rev-vdW-DF2": 1.0, "r²SCAN+rVV10": 1.4, "optB88-vdW": 0.56, "RPBE": 3.15, "range": "2.59 eV, 170% of their mean size (0.84 eV without RPBE)", "signs": "agree"}, "in_rev-vdW-DF2": {"bonded": "Al to 1 Al and 1 Ni", "bonds_to_the_slab_Å": {"Al1–Ni(s)": [2.32], "Al1–Al(s)": [3.09]}, "own_bonds_Å": {"C2–C6": 1.49, "Al1–O7": 1.83, "C6–O7": 1.3, "C6–C8": 1.4, "C8–C10": 1.41, "C10–C11": 1.49, "Al1–O15": 1.83, "C10–O15": 1.29, "Al1–Cl16": 2.2}, "bader_charge_e": 0.46, "bader_charges_e": {"Al1": 2.26, "C2": 0.01, "C6": 0.71, "O7": -1.31, "C8": -0.06, "C10": 0.73, "C11": 0.01, "O15": -1.31, "Cl16": -0.83}, "work_function_eV": {"clean": 4.89, "with_it": 4.08}, "d_band_centre_of_the_bonded_atoms_when_clean_eV": -1.53, "largest_move_of_a_slab_atom_Å": 0.09, "wavenumbers_cm-1": "28 36 39 59 72 83 109 114 131 156 165 170 208 264 366 368 406 420 517 525 611 626 691 796 932 934 997 1007 1008 1016 1175 1281 1334 1341 1356 1402 1411 1424 1426 1507 1519 2865 2903 2992 2993 3055 3056 3117", "poses_and_their_eV_above_it_on_the_structures_mesh": [["Al to 1 Al and 1 Ni", 0.0], ["Al to 1 Al and 1 Ni; Cl to 1 Al", 0.0], ["Al to 2 Al and 1 Ni", 0.03]], "structure_Å": "Al1 0.00 0.00 2.15; C2 3.04 -2.27 3.67; H3 3.32 -2.69 2.69; H4 3.95 -2.04 4.24; H5 2.44 -3.04 4.19; C6 2.21 -1.06 3.42; O7 1.00 -1.29 2.99; C8 2.72 0.23 3.62; H9 3.75 0.33 3.96; C10 1.95 1.40 3.50; C11 2.51 2.74 3.85; H12 2.64 3.31 2.91; H13 1.80 3.30 4.47; H14 3.48 2.67 4.35; O15 0.72 1.40 3.08; Cl16 -2.06 -0.11 2.91; Al(s) -2.29 0.13 0.08; Ni(s) 0.21 0.11 -0.16"}, "run_times": ["a search for a fragment's poses with the learned potential PET-MAD (80 atoms): 675 s on 16 vCPUs (AMD EPYC).", "relaxations with a learned potential, and not DFT (80 atoms): 30 s on one shared H100.", "rev-vdW-DF2 relaxation of a slab, 6 runs (64 to 80 atoms): 23 to 230 s each on 16 vCPUs (AMD EPYC).", "rev-vdW-DF2 single point on a slab, with a search for lower electronic states, 4 runs (64 to 80 atoms): 12 to 280 s each on 16 vCPUs (AMD EPYC).", "r²SCAN+rVV10 single point on a slab, with a search for lower electronic states, 2 runs (64 to 80 atoms): 68 to 165 s each on 16 vCPUs (AMD EPYC).", "optB88-vdW single point on a slab, with a search for lower electronic states, 2 runs (64 to 80 atoms): 25 to 63 s each on 16 vCPUs (AMD EPYC).", "RPBE single point on a slab, with a search for lower electronic states, 2 runs (64 to 80 atoms): 17 to 40 s each on 16 vCPUs (AMD EPYC).", "rev-vdW-DF2 force constants of an adsorbate by finite differences in the DFT code, 3 runs (80 atoms): 445 to 510 s each on 16 vCPUs (AMD EPYC)."]}